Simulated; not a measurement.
{"formula": "KNaFeSi4O10", "space_group": "P-1", "property": "surface energy and band edges", "of": {"face": "(0 0 1)", "termination": "O, with O at 0.16 Å and NaFe at 0.26 Å beneath it as cut"}, "method": {"name": "r²SCAN+U (U = 2.5 eV on Fe) on a slab, with HSE06 for the band edges that are marked so", "program": "dft", "known_error": "Magnets with a gap are untested, and on ten faces of other crystals ionisation energies were on average 0.8 eV too low in r²SCAN and 0.4 eV off in HSE06, and up to 1.7 and 1.1 too low. No slab in those tests had a U."}, "notes": ["The slab was started in the crystal's magnetic order, and no other was tried at the face.", "The moments are sizes, for each element's outermost atoms, however deep those lie. Each is within a sphere whose radius is about 0.4 of its atom's shortest bond, so a change in that bond at the face changes the value by that alone.", "The cut breaks 7.7 Fe–O (2.04 to 2.27 Å) and 7.7 Na–O (2.40 to 2.46 Å) bonds per nm², for the two new faces together.", "The slab is bare and stoichiometric. A learned potential (PET-OMat) chose its cut and starting positions, from which r²SCAN+U relaxed it, with its middle held. A reconstruction may have been missed.", "The remaining notes are on the crystal's structure and ground state.", "In our tests on oxides, the gap in r²SCAN with a U missed measured ones by 0.5 eV on average, and was about as often too wide as too narrow.", "r²SCAN+U can choose the wrong magnetic order, or give one to a crystal that really has none."], "caution": "Some of these results are doubtful; see the notes after them.", "structure": {"cell": {"a": 6.99, "b": 8.118, "c": 9.952, "alpha": 104.68, "beta": 101.24, "gamma": 114.37}, "sites": [["K", "2i", 0.1742, 0.3067, 0.0096], ["Na", "2i", 0.2485, 0.7823, 0.4093], ["Fe", "2i", 0.2503, 0.1992, 0.5918], ["Si", "2i", 0.1024, 0.8674, 0.7283], ["Si", "2i", 0.2537, 0.5847, 0.7849], ["Si", "2i", 0.3275, 0.1278, 0.2709], ["Si", "2i", 0.424, 0.8051, 0.1316], ["O", "2i", 0.0853, 0.908, 0.5797], ["O", "2i", 0.0865, 0.6561, 0.7115], ["O", "2i", 0.0946, 0.1296, 0.2079], ["O", "2i", 0.147, 0.355, 0.7173], ["O", "2i", 0.2789, 0.9175, 0.1592], ["O", "2i", 0.2925, 0.648, 0.9618], ["O", "2i", 0.3323, 0.0372, 0.8639], ["O", "2i", 0.3941, 0.1458, 0.4377], ["O", "2i", 0.4371, 0.6981, 0.2427], ["O", "2i", 0.4934, 0.6991, 0.7651]], "relaxed_in": "r²SCAN+U (U = 2.5 eV on Fe)", "starting_structure": "a measured one from the Crystallography Open Database", "slab": {"atoms": 102, "thickness_A": 27.2, "surface_cell": {"a": 6.99, "b": 8.12, "gamma": 114.4}}}, "values": {"surface_energy_J_per_m2": 0.72, "ionisation_energy_eV": 5.15, "electron_affinity_eV": 2.5, "ionisation_energy_hse06_eV": 5.37, "electron_affinity_hse06_eV": 2.18, "gap_at_face_eV": 2.65, "tensile_surface_stress_averaged_over_directions_N_per_m": -0.8, "outer_atoms_move_out_from_slab_middle_A": {"O": -0.17}, "moment_within_spheres_of_topmost_atoms_μB": {"Fe": 3.27}, "their_moment_within_spheres_in_the_crystal_μB": {"Fe": 3.4}}, "ground_state": {"method": "r²SCAN+U", "program": "dft", "energy_above_hull_meV_per_atom": 0, "magnetic_order": "ferromagnetic", "kind_of_order_is_decided_in_this_method": false}, "notes_on_the_results": {"notes": ["Those differ slightly, which adds to the error of any difference between the runs, and can by itself fail a check.", "In HSE06 the crystal and the slab may have their open shells in different states, so its band edges are less sure.", "In the slab's middle, the orbitals that have a U started from the crystal's own filling. Near its faces they went on from a thinner slab's, which had started from that too. The free atoms were slightly shaken. Some or all of the outer Fe ions ended in another filling than the crystal's. The outer ions' other fillings weren't searched, and one may lie lower.", "The remaining notes are on the crystal's structure and ground state.", "The lowest calculated mixture of competing phases rests on the fitted energy of Fe, with which that metal's compounds are usually off by 0.1 eV for each of its atoms, and seldom by over 0.3. Alloys and other metal-rich compounds of Fe are left out in r²SCAN+U, and one of them might lower the mixture.", "The magnetic order is undecided, since the lowest states are too close to rank with confidence."]}, "run_times": {"this_property": ["The learned potential PET-OMat, first guess at the structure, which DFT may not use (34 atoms): 15 s on 4 vCPUs (Intel Xeon).", "The learned potential PET-OMat, screening and relaxations of candidate slabs, 4 runs: from 2.1 min (at most 96 atoms, 1 face) to 14 min (at most 200 atoms, 9 faces) on 16 vCPUs (AMD EPYC), summing to 27 min.", "r²SCAN+U relaxation in a fixed cell (68 atoms, 6 k-points, spin-polarised, cell with vacuum, 10 steps): 27 min on 16 vCPUs (AMD EPYC).", "r²SCAN+U single point, 12 runs (spin-polarised): from 18 s (34 atoms, 3×3×3 k-mesh) to 3.4 min (102 atoms, 9 k-points, cell with vacuum) on 16 vCPUs, summing to 15 min.", "r²SCAN+U relaxation in a fixed cell, 8 runs (spin-polarised): from 91 s (68 atoms, 6 k-points, cell with vacuum, 8 steps) to 10 min (102 atoms, 6 k-points, cell with vacuum, 12 steps) on 16 vCPUs, summing to 34 min.", "r²SCAN+U single point with band energies, 4 runs (spin-polarised): from 20 s (34 atoms, 18 k-points, bands at 1 k-point) to 7.2 min (102 atoms, 9 k-points, bands at 17 k-points, cell with vacuum) on 16 vCPUs (Intel Xeon), summing to 19 min.", "HSE06 single point with band energies (34 atoms, 18 k-points, bands at 1 k-point, spin-polarised): 1.9 min on 16 vCPUs (Intel Xeon).", "HSE06 single point, unfinished, 2 runs (68 atoms, 4 k-points, spin-polarised, cell with vacuum): 5.0 to 6.3 h each on 16 vCPUs (Intel Xeon).", "HSE06 single point (68 atoms, 4 k-points, spin-polarised, cell with vacuum): 1.9 h on 16 vCPUs (Intel Xeon).", "Together these used 243 vCPU-hours.", "These runs were for 3 cuts of its faces together."]}}